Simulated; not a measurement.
{"formula": "Ti2RhPdAl2", "space_group": "P-6m2", "property": "optical response and colour of a metal", "method": {"name": "r²SCAN", "program": "dft", "known_error": "In our tests on 21 metals, its reflectance near 633 nm missed the measured one by 4 percentage points in the median, but by 19 to 28 in copper, TiN and AuAl₂, and in an earlier test by 38 in VN."}, "notes": ["The spectrum is that of independent particles, without local fields or spin–orbit coupling. The free electrons' damping isn't calculated, but taken as 0.1 eV. The transitions between bands are smeared by 0.1 eV, and their lifetimes, which would smooth peaks and dips, are left out.", "A reflectance is a flat surface's at normal incidence, and the colour is that of its mirror reflection in daylight. They and ε are means over polarisations. The film is free-standing and has that mean ε, and the sunlight is AM1.5G. The sphere is far smaller than the wavelength, and a value for a range is a mean over photon energy.", "These are the figures of the magnetic order that is given, and can change much with that order. The plasma energy and colour can be far off if the moments are false.", "The lowest plasmon is taken as the first energy at which ε₁ rises through zero with an ε₂ under 2, or under 5 if that zero is sharp. The strongest peak of energy loss can lie far higher. Over 8 eV ε₁ often grazes zero, so the plasmon can be many eV wide, and another zero could have counted. Its energy hasn't been tested against measurement."], "caution": "The crystal's structure or ground state is in some doubt; see the notes after the results.", "structure": {"cell": {"a": 4.439, "c": 5.243}, "sites": [["Ti", "2g", 0, 0, 0.24], ["Rh", "1c", "1/3", "2/3", 0], ["Pd", "1f", "2/3", "1/3", 0.5], ["Al", "1d", "1/3", "2/3", 0.5], ["Al", "1e", "2/3", "1/3", 0]], "relaxed_in": "r²SCAN", "starting_structure": "a calculated one from the Open Quantum Materials Database"}, "values": {"unscreened_plasma_energy_of_free_electrons_eV": 3.37, "least_unscreened_plasma_energy_over_polarisations_eV": 3.26, "polarisation_of_plasmon_and_onset": "none, as they are those of the mean ε", "lowest_plasmon_eV": 17.82, "interband_onset_eV": null, "reflectance_percent": {"450 nm": 57, "550 nm": 57, "633 nm": 59, "650 nm": 59}, "permittivity_at_633_nm": {"ε1": -6.5, "ε2": 23}, "interband_ε2": {"0.5 eV": 84, "0.75 eV": 71, "1 eV": 51, "1.25 eV": 34, "1.5 eV": 27, "2 eV": 22, "3 eV": 10, "5 eV": 7.5}, "plasmonic_quality_−ε1/ε2_at_633_nm": 0.28, "colour_CIELAB": {"L*": 81, "a*": 1, "b*": 2, "C*": 2}, "sunlight_absorbed_by_an_opaque_piece_percent": 39, "daylight_through_a_10_nm_film_percent": 24, "width_of_hyperbolic_range_eV": 0.0, "absorption_of_a_small_sphere_in_water_um2_per_um3": {"400 to 700 nm": 16, "700 to 1350 nm": 4.8}, "mean_interband_ε2_from_800_to_2500_nm": 51}, "ground_state": {"method": "r²SCAN", "program": "dft", "energy_above_hull_meV_per_atom": 41, "magnetic_order": "antiferromagnetic", "kind_of_order_is_decided_in_this_method": false}, "notes_on_the_results": {"notes": ["The free electrons' plasma energy is 3.37 eV (3.3 across c and 3.6 along c). The mean ε₁ first rises through zero at 0.45 eV, but with an ε₂ of 97 that is too damped to count as a plasmon. The lowest zero that is sharp, or has little loss, is the plasmon at 17.82 eV.", "Up to 8 eV, the mean ε₂ of the transitions between bands has a local peak of 15 at 4.3 eV. It is already over 1 at 0.3 eV, the lowest energy that is looked at, so no onset is given. A clear window, in which it stays under 1 just above the plasmon, is looked for only where the plasmon lies under 5 eV.", "At 633 nm, by axis, ε is 0.12 + 19i across c and −20 + 32i along c. Depending on the polarisation, it reflects 53% across c and 73% along c, a contrast of 20 points.", "Between 0.5 and 5 eV, a small sphere of it in water absorbs with its most prominent peak at 3.38 eV, where its cross-section for each volume is 35 μm² per μm³ and ε is −1.7 + 6.9i for the polarisation that absorbs most. By 5 eV that cross-section has risen further, to 66. The sphere's plasmon needs ε₁ near −3.5 and a small ε₂.", "From 2.86 eV to 3.48 eV, ε₁ is negative for one polarisation and positive for another, and that is the widest of several such stretches. But to count as hyperbolic it has to be larger in size than ε₂ in both, and no such range is 0.05 eV wide. Within that stretch it comes nearest at 3.43 eV, where ε is 1.5 + 11i across c and −0.93 + 6.9i along c.", "The remaining notes are on the crystal's structure and ground state.", "The magnetic order is undecided, since the lowest states are too close to rank with confidence. Only some starts reach its moments, and DFT often gives such a metal moments that the real one lacks, so this one's may not be real."]}, "run_times": {"this_property": ["r²SCAN single point with independent-particle optics (12 atoms, 605 k-points, 95 empty bands, k·p interpolation between the k-points, spin-polarised): 18 min on 16 vCPUs (AMD EPYC)."]}}